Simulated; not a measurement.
{"formula": "MnSb2F12", "space_group": "P-1", "property": "Raman spectrum", "method": {"name": "harmonic modes at Γ, from force constants by displacements in r²SCAN+U+rVV10, and Raman tensors by perturbation theory in PBEsol, with Placzek's formula for a powder's areas at 532 nm and 300 K, off resonance", "program": "The DFT code, with our own scripts for the modes, their symmetries and their areas", "known_error": "In our tests on 11 magnets with a gap, ten of them with a U, half of 62 measured Raman lines were met within 1.2%, and nine in ten within 3.8%."}, "notes": ["Strongest means of largest area. Widths aren't calculated, and a narrow line may stand taller.", "At third order the DFT code takes a magnet only in a GGA without a U, whose gap is usually far too narrow, and the response may then be several times too large. So the lines' areas, the permittivity and any longitudinal frequency are unsettled, and nothing that rests on them counts as a value.", "Only a few kinds of bond are examined in naming a mode's motion, so it may also stretch others.", "Scattering by magnons is left out.", "The values leave out spin–orbit coupling.", "The remaining notes are on the crystal's structure and ground state.", "In our tests on five chlorides and bromides, the gap in r²SCAN with a U was up to 1.5 eV too narrow. We have tested no fluoride, whose gap may be several eV too narrow.", "r²SCAN+U+rVV10 can choose the wrong magnetic order, or give one to a crystal that really has none."], "caution": "Some of these results are doubtful; see the notes after them.", "values": {"lines_allowed_by_symmetry": 21, "strongest_line_cm-1": null, "strongest_line_percent_of_area": null, "strongest_line_efficiency_1e-9_per_cm_per_sr": null, "total_efficiency_1e-9_per_cm_per_sr": null, "lines": [{"frequency_cm-1": 73, "symmetry": "Ag", "area_percent_of_strongest": null, "kinetic_energy_and_motion": "F 53%, Sb 47%; shifts SbF₆ groups"}, {"frequency_cm-1": 78, "symmetry": "Ag", "area_percent_of_strongest": null, "kinetic_energy_and_motion": "F 55%, Sb 45%; shifts SbF₆ groups"}, {"frequency_cm-1": 88, "symmetry": "Ag", "area_percent_of_strongest": null, "kinetic_energy_and_motion": "F 50%, Sb 50%; shifts SbF₆ groups"}, {"frequency_cm-1": 120, "symmetry": "Ag", "area_percent_of_strongest": null, "kinetic_energy_and_motion": "F 90%; turns SbF₆ groups"}, {"frequency_cm-1": 125, "symmetry": "Ag", "area_percent_of_strongest": null, "kinetic_energy_and_motion": "F 95%; turns SbF₆ groups"}, {"frequency_cm-1": 158, "symmetry": "Ag", "area_percent_of_strongest": null, "kinetic_energy_and_motion": "F 93%; turns SbF₆ groups"}, {"frequency_cm-1": 187, "symmetry": "Ag", "area_percent_of_strongest": null, "kinetic_energy_and_motion": "F 98%; bends SbF₆ groups"}, {"frequency_cm-1": 200, "symmetry": "Ag", "area_percent_of_strongest": null, "kinetic_energy_and_motion": "F 100%; bends SbF₆ groups"}, {"frequency_cm-1": 209, "symmetry": "Ag", "area_percent_of_strongest": null, "kinetic_energy_and_motion": "F 92%; bends SbF₆ groups"}, {"frequency_cm-1": 260, "symmetry": "Ag", "area_percent_of_strongest": null, "kinetic_energy_and_motion": "F 77%, Sb 23%; bends SbF₆ groups"}, {"frequency_cm-1": 278, "symmetry": "Ag", "area_percent_of_strongest": null, "kinetic_energy_and_motion": "F 86%; bends SbF₆ groups"}, {"frequency_cm-1": 280, "symmetry": "Ag", "area_percent_of_strongest": null, "kinetic_energy_and_motion": "F 89%; bends SbF₆ groups"}, {"frequency_cm-1": 296, "symmetry": "Ag", "area_percent_of_strongest": null, "kinetic_energy_and_motion": "F 99%; bends SbF₆ groups"}, {"frequency_cm-1": 309, "symmetry": "Ag", "area_percent_of_strongest": null, "kinetic_energy_and_motion": "F 94%; bends SbF₆ groups"}, {"frequency_cm-1": 327, "symmetry": "Ag", "area_percent_of_strongest": null, "kinetic_energy_and_motion": "F 89%; bends SbF₆ groups"}, {"frequency_cm-1": 491, "symmetry": "Ag", "area_percent_of_strongest": null, "kinetic_energy_and_motion": "F 97%; stretches Sb–F antisymmetrically"}, {"frequency_cm-1": 505, "symmetry": "Ag", "area_percent_of_strongest": null, "kinetic_energy_and_motion": "F 97%; stretches Sb–F antisymmetrically"}, {"frequency_cm-1": 613, "symmetry": "Ag", "area_percent_of_strongest": null, "kinetic_energy_and_motion": "F 95%; stretches Sb–F"}, {"frequency_cm-1": 671, "symmetry": "Ag", "area_percent_of_strongest": null, "kinetic_energy_and_motion": "F 85%, Sb 15%; stretches Sb–F antisymmetrically"}, {"frequency_cm-1": 677, "symmetry": "Ag", "area_percent_of_strongest": null, "kinetic_energy_and_motion": "F 84%, Sb 16%; stretches Sb–F antisymmetrically"}, {"frequency_cm-1": 703, "symmetry": "Ag", "area_percent_of_strongest": null, "kinetic_energy_and_motion": "F 82%, Sb 18%; stretches Sb–F antisymmetrically"}], "optical_modes_by_where_symmetry_allows_them": {"Raman": "21Ag", "infrared": "21Au"}, "mean_electronic_permittivity_in_PBEsol": null}, "structure": {"cell": {"a": 4.988, "b": 5.497, "c": 8.547, "alpha": 74.42, "beta": 89.86, "gamma": 63.13}, "sites": [["Mn", "1a", 0, 0, 0], ["Sb", "2i", 0.2569, 0.5153, 0.7292], ["F", "2i", 0.0337, 0.2583, 0.4536], ["F", "2i", -0.0037, 0.7292, 0.8657], ["F", "2i", 0.0651, 0.2728, 0.7939], ["F", "2i", 0.4473, 0.7432, 0.7125], ["F", "2i", 0.4737, 0.7334, 0.0646], ["F", "2i", 0.4651, 0.7369, 0.3706]], "relaxed_in": "r²SCAN+U+rVV10 (U = 1.7 eV on Mn)", "starting_structure": "a measured one from the Crystallography Open Database"}, "ground_state": {"method": "r²SCAN+U+rVV10", "program": "dft", "energy_above_hull_meV_per_atom": 0, "magnetic_order": "antiferromagnetic"}, "notes_on_the_results": {"notes": ["By the unsettled areas, the line of largest area, at 613 cm⁻¹ and of symmetry Ag, has an efficiency of 838 × 10⁻⁹ per cm and steradian, and 75% of the area of all the lines. Together, they have 1120 × 10⁻⁹ per cm and steradian.", "In the vibration at 613 cm⁻¹, with the largest move of an atom taken as 0.1 Å, the first-order changes of length include +0.01 to +0.11 Å for Sb–F (1.85 to 1.96 Å long, and changing most at 1.94) and −0.09 to −0.06 Å for Mn–F (2.12 Å long).", "For the three strongest lines by the unsettled areas, the sites with at least 15% of the kinetic energy are: F3 (36%), F2 (29%) and F5 (22%) in the Ag line at 613 cm⁻¹; F2 (57%) and F3 (18%) in the Ag line at 309 cm⁻¹; F5 (40%), F3 (27%) and F2 (16%) in the Ag line at 327 cm⁻¹. An element's sites are numbered in the structure's order.", "With a least direct gap of only 1.95 eV in PBEsol, the Raman strengths are rough, and in our test a gap of 1.2 eV gave ZnO the wrong strongest line. They grow fast as a gap narrows, so any error in the gap shows in them, and a laser of 2.33 eV that is near the real gap, or above it, gives other strengths, by resonance.", "A separate calculation of its harmonic spectrum, by frozen waves, found no imaginary mode at its own wavevectors.", "The remaining notes are on the crystal's structure and ground state.", "Its volume ends 7% smaller than in the measured structure from which it began. The calculation leaves out thermal and zero-point expansion."]}, "run_times": {"this_property": ["r²SCAN+U+rVV10 finite-difference Γ-point phonons with their ground state (30 atoms, 24 k-points, spin-polarised): 8.0 min on 16 vCPUs (AMD EPYC).", "PBEsol single point, 2 runs (30 atoms, spin-polarised): 10 s (24 k-points) and 20 s (112 k-points) on 16 vCPUs.", "PBEsol DFPT Raman tensors and χ⁽²⁾ with their ground state (30 atoms, 45 k-points, 96-point k-mesh for the field's response in a reduced basis, spin-polarised): 75 min on 32 vCPUs (AMD EPYC).", "PBEsol single point with band energies, 2 runs (30 atoms, 112 k-points, spin-polarised): 37 s (bands at 119 k-points) and 40 s (bands at 58 k-points) on 16 vCPUs.", "Together these used 43 vCPU-hours."]}}